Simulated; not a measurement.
{"formula": "PuNF", "space_group": "P4/nmm", "property": "magnetic ground state among collinear orders", "method": {"name": "r²SCAN", "program": "dft", "known_error": "On compounds of Ce, Yb and the actinides in our tests, it told rightly whether a magnet has a net moment or is an antiferromagnet in 29 of 41, and gave moments to 30 of 43 that have no magnetic order."}, "notes": ["The moments are spins alone, and a site's is that within a sphere whose radius is about 0.4 of its atom's shortest bond.", "A partly filled 5f shell has several states in r²SCAN, and a calculation can end in one that is up to 0.1 eV per atom above the lowest, with another gap and another ranking of the magnetic orders.", "The moments on plutonium are the spins alone, without the orbital moment, which opposes the spin and is usually as large or larger. The real moments on plutonium, and their order, may be quite different, or they may vanish.", "r²SCAN puts the filled 5f levels of plutonium too high and the empty ones too low, so the real gap may be much wider than r²SCAN's, as it was by 1.5 to 2 eV in our tests of three dioxides."], "caution": "Some of these results are doubtful; see the notes after them.", "values": {"magnetic_order": "ferromagnetic", "kind_of_order_is_decided_in_this_method": true, "net_moment_μB_per_formula_unit": 4.0, "magnetisation_T": 1.1, "site_moments_μB": {"Pu": 3.69, "N": [-0.21, -0.27]}, "list_of_orders": [{"order": "parallel spins", "energy_meV_per_magnetic_atom": 0}, {"order": "spins opposed in none of the Pu–Pu pairs at 3.58 Å, all at 4.34 Å and all at 5.68 Å", "energy_meV_per_magnetic_atom": 1.1}, {"order": "spins opposed in 1/4 of the Pu–Pu pairs at 3.58 Å, 1/4 at 4.34 Å and half at 5.68 Å", "energy_meV_per_magnetic_atom": 48}, {"order": "spins opposed in half of the Pu–Pu pairs at 3.58 Å, half at 4.34 Å and all at 5.68 Å", "energy_meV_per_magnetic_atom": 93}, {"order": "spins opposed in all of the Pu–Pu pairs at 3.58 Å, all at 4.34 Å and none at 5.68 Å", "energy_meV_per_magnetic_atom": 126}]}, "structure": {"origin_choice": 2, "cell": {"a": 3.871, "c": 5.681}, "sites": [["Pu", "2c", 0.25, 0.25, 0.2037], ["N", "2a", 0.75, 0.25, 0], ["F", "2b", 0.75, 0.25, 0.5]], "relaxed_in": "r²SCAN", "starting_structure": "a guess, made by putting other elements into another crystal's structure, and relaxing or resizing it with learned potentials"}, "ground_state": {"method": "r²SCAN", "program": "dft", "energy_above_hull_meV_per_atom": null}, "notes_on_the_results": {"notes": ["By their coarse meshes of k-points, the list's energies can be several meV off.", "This is the lowest state found from nine collinear starts. The list's distances and energies, per Pu, are from rougher runs with fewer k-points, on the structure relaxed from parallel spins. With the full k-points, and relaxed only where that promised a gain, the best other state lies 1.1 meV per Pu higher. The list leaves out further states, from +93 up.", "The f electrons can settle in several states here, and a plain start needn't reach the lowest. So after a first relaxation and search of the magnetic orders, the DFT code searched for it, on coarse settings and with no symmetry imposed. The r²SCAN structure and order were then found again, starting from that search's orbitals, which may have less symmetry than the structure that is given. A lower state may still exist, as in a larger cell. The starts and orders that this record tells of are the second search's. Each search of the orbitals was also tried with a negligible U, of 10⁻⁶ eV, which can change where it ends. The crystal isn't compared with competing phases, since their orbitals weren't searched in that way. The ground state wasn't run with spin–orbit coupling, since such a run can't be started from chosen orbitals here."]}}